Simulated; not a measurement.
{"formula": "FeAuTe4", "space_group": "C2/m", "property": "electric field gradients and quadrupole couplings", "method": {"name": "r²SCAN+rVV10", "program": "dft", "known_error": "These runs use the DFT code's usual PAW data, as the ground state did."}, "notes": ["The gradients are for atoms at rest. Vzz is the tensor's principal value of largest size. A coupling is the size of eQVzz/h, for the isotope's tabulated quadrupole moment Q (Stone, IAEA, INDC(NDS)-0833, 2021). A site's number counts its element's sites in the structure's order.", "Spin–orbit coupling is left out, which can move the gradients at and beside Au and Te. In our tests it moved some heavy elements' by next to nothing, and Bi's in Bi₂Se₃ by over half.", "The gradients are those of the magnetic state, whose order, uneven filling of the orbitals or slight distortion can give a site a gradient or an asymmetry that the structure's symmetry forbids. Where it makes a site's atoms differ, the largest is given. An NQR line leaves out the hyperfine field of that order, which would split it.", "The remaining notes are on the crystal's structure and ground state.", "r²SCAN+rVV10 can give a metal moments that are too large, or that the real one lacks, and can choose the wrong order."], "caution": "Some of these results are doubtful; see the notes after them.", "values": {"sites": {"Fe": {"Vzz_1e21_V_per_m2": 12.2, "asymmetry": 0.24}, "Au": {"Vzz_1e21_V_per_m2": -15.5, "asymmetry": 0.1, "Vzz_axis": "towards a neighbouring Te", "isotope": "197Au", "quadrupole_coupling_size_MHz": 205, "highest_NQR_line_MHz": 103}, "Te1": {"Vzz_1e21_V_per_m2": -34.4, "asymmetry": 0.41}, "Te2": {"Vzz_1e21_V_per_m2": 11.5, "asymmetry": 0.92}}}, "structure": {"cell": {"a": 12.879, "b": 4.004, "c": 7.122, "beta": 123.6}, "sites": [["Fe", "2a", 0, 0, 0], ["Au", "2d", 0, 0.5, 0.5], ["Te", "4i", 0.1464, 0, 0.8439], ["Te", "4i", 0.3735, 0, 0.7014]], "relaxed_in": "r²SCAN+rVV10", "starting_structure": "a calculated one from the Alexandria database"}, "ground_state": {"method": "r²SCAN+rVV10", "program": "dft", "energy_above_hull_meV_per_atom": 53, "magnetic_order": "ferromagnetic"}, "notes_on_the_results": {"notes": ["By Löwdin's projections in the DFT code, Au's d orbitals hold 9.60 electrons, and dxy + dx²−y² − (dxz + dyz)/2 − dz² is +0.10, with z along the axis of Vzz. These counts move charge from anions to cations, so they compare only between sites with like neighbours, and to about 0.03 electron. A positive imbalance makes Vzz more positive, but uneven p orbitals, which aren't counted, often outweigh it.", "The gradient at Au is less sure than the known error says. Those of linear gold(I) were 11 to 38% too small, and those of square-planar gold(III) up to 1.9 mm/s off, most of all where the measured one is near zero.", "At Fe, Te1 and Te2, a coarser mesh of k-points may change the gradient by up to a quarter, or by 0.04 × 10²¹ V/m² where it is small.", "Where the asymmetry is near 1, Vzz's sign and axis say little."]}, "run_times": {"this_property": ["r²SCAN+rVV10 single point with electric field gradients (6 atoms, 2,560 k-points, spin-polarised): 2.1 min on 16 vCPUs (Intel Xeon).", "r²SCAN+rVV10 single point with electric field gradients on a coarser k-mesh as a check (6 atoms, 1,296 k-points, spin-polarised): 1.9 min on 16 vCPUs (Intel Xeon).", "r²SCAN+rVV10 single point (6 atoms, 576 k-points, spin-polarised): 56 s on 16 vCPUs (AMD EPYC).", "Together these used 79 vCPU-minutes."]}}